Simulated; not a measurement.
{"formula": "Sr3Zn2Si2", "space_group": "C2/m", "property": "relaxed structure and formation energy", "method": {"name": "r²SCAN", "program": "dft", "known_error": "On alloys and other crystals with few anions or none in our tests, it missed measured formation enthalpies by 0.05 eV per atom and volumes by 1.5% on average. Its competing phases and elements may have used any of our builds. Put on one zero, their energies agreed within 0.13 meV per atom in nine of ten, but about one magnetic run in fifty ended in another state."}, "notes": ["A learned potential took the relaxation's first steps, and DFT finished it. No distortion of lower symmetry was looked for, except any that an order of spins or orbitals brings, so the crystal may be unstable against one.", "The hull is built from a list of measured and predicted phases of these elements, in the same method. Most of those were relaxed by a learned potential and then loosely by DFT, which in a few left the potential's cell as it was.", "The states at the Fermi level are averaged over about 0.1 eV.", "A label such as Sr1 counts that element's sites, in the structure's order.", "The formation energy is relative to fcc Sr (ferromagnetic in r²SCAN, unlike the real metal; the moments lower that metal by about 8 meV per Sr atom), hcp Zn and diamond Si.", "Our list of phases has no other structure of this formula, so none was compared."], "values": {"formation_energy_eV_per_atom": -0.38, "energy_above_hull_meV_per_atom": 84, "cohesive_energy_eV_per_atom": 2.9, "band_gap_eV": 0.0, "states_at_fermi_level_per_eV_per_atom": 0.52, "unenhanced_sommerfeld_coefficient_mJ_per_K2_per_mol_of_atoms": 1.22, "density_g_per_cm3": 3.98, "volume_Å3_per_atom": 26.82, "magnetic_order": "none", "dimensions_of_bonding": 3, "is_polar": false, "nearest_neighbours_Å": {"Si–Si": 2.5, "Zn–Si": 2.52, "Sr–Zn": 3.15}, "neighbours": {"Sr1": "6 Zn (2 at 3.36 and 4 at 3.43 Å) and 4 Si at 3.44 Å", "Sr2": "3 Zn (1 at 3.15 and 2 at 3.20 Å), 5 Si (2 at 3.21, 2 at 3.30 and 1 at 3.45 Å) and 3 Sr (1 at 3.73 and 2 at 3.80 Å)", "Zn": "1 Si at 2.52 Å, 2 Zn at 2.74 Å and 6 Sr at 3.15 to 3.43 Å", "Si": "1 Si at 2.50 Å, 1 Zn at 2.52 Å (Si–Si–Zn 107°) and 7 Sr at 3.21 to 3.45 Å"}, "lowest_mixture_of_other_formulas": [{"formula": "SrZnSi", "space_group": "P6_3/mmc", "share_of_atoms": 0.571, "formation_energy_eV_per_atom": -0.519, "structure_is_from": "the Materials Project"}, {"formula": "Sr2Si", "space_group": "Pnma", "share_of_atoms": 0.286, "formation_energy_eV_per_atom": -0.463, "structure_is_from": "the Materials Project"}, {"formula": "SrZn2", "space_group": "Imma", "share_of_atoms": 0.143, "formation_energy_eV_per_atom": -0.246, "structure_is_from": "the Materials Project"}], "energy_above_that_mixture_meV_per_atom": 84}, "structure": {"cell": {"a": 11.492, "b": 4.715, "c": 7.46, "beta": 111.75}, "sites": [["Sr", "2a", 0, 0, 0], ["Sr", "4i", 0.1738, 0, 0.6236], ["Zn", "4i", 0.3072, 0, 0.0766], ["Si", "4i", 0.4809, 0, 0.6544]], "relaxed_in": "r²SCAN", "before_relaxation": {"source": "a calculated one from the Alexandria database", "space_group": "C2/m", "cell": {"a": 11.55, "b": 4.766, "c": 7.388, "beta": 111.3}, "sites": [["Sr", "2a", 0, 0, 0], ["Sr", "4i", 0.1726, 0, 0.6193], ["Zn", "4i", 0.3073, 0, 0.0786], ["Si", "4i", 0.479, 0, 0.6547]]}}, "notes_on_the_results": {"notes": ["No moments survive from a start with parallel spins."]}, "run_times": {"relaxation_and_ground_state": ["The learned potential PET-MAD, first guess at the structure, which DFT may not use (7 atoms): 15 s on 4 vCPUs (AMD EPYC).", "r²SCAN single point, 3 runs (7 atoms): from 10 s (200 k-points, light settings) to 16 s (200 k-points, spin-polarised, light settings) on 4 vCPUs (AMD EPYC), summing to 39 s.", "r²SCAN single point (7 atoms, 525 k-points): 8 s on 16 vCPUs (AMD EPYC).", "r²SCAN relaxation (7 atoms, 240 k-points, 6 steps): 11 s on 16 vCPUs (AMD EPYC).", "r²SCAN single point with band energies (7 atoms, 240 k-points, bands at 339 k-points): 14 s on 16 vCPUs (AMD EPYC).", "Together these used 12 vCPU-minutes."]}}